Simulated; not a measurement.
{"formula": "Ba2TaO3N", "space_group": "Immm", "property": "effective masses", "method": {"name": "r²SCAN without spin–orbit coupling or phonons, as the bare bands' conductivity masses, averaged over each edge's carriers at 300 K", "program": "The DFT code and BoltzTraP2 26.3.1", "known_error": "In our tests against HSE06 with spin–orbit coupling, r²SCAN's mean masses were 8% off for the electrons of 12 semiconductors and 13% off for the holes of nine, which were mostly too light."}, "notes": ["A carrier's mass is the harmonic mean over directions.", "The distance to the next band is the least at one k-point, among the states within 0.1 eV of the edge.", "Values are capped at 50 mₑ. A heavier mass is only rough, and the interpolation's noise can make it far too light.", "The remaining notes are on the crystal's structure and ground state.", "The gap in r²SCAN is typically 20 to 30% too narrow, by our tests."], "caution": "The crystal's structure or ground state is in some doubt; see the notes after the results.", "values": {"electron_mass_mₑ": 0.31, "electron_masses_by_direction_mₑ": {"along b": 0.17, "along a": 0.28, "along c": "over 50"}, "electron_density_of_states_mass_mₑ": 1.1, "effective_density_of_conduction_states_at_300_K_per_cm3": 2.9e+19, "conduction_bottom_at": "Γ", "distance_to_the_next_conduction_band_eV": 0.98, "hole_mass_mₑ": 0.41, "hole_masses_by_direction_mₑ": {"along b": 0.16, "along a": 1.2, "along c": 48}, "hole_density_of_states_mass_mₑ": 1.4, "effective_density_of_valence_states_at_300_K_per_cm3": 4e+19, "valence_top_at": "Γ", "distance_to_the_next_valence_band_eV": 0.67}, "structure": {"cell": {"a": 4.08, "b": 4.122, "c": 13.5}, "sites": [["Ba", "4i", 0, 0, 0.3541], ["Ta", "2a", 0, 0, 0], ["O", "2b", 0, 0.5, 0.5], ["O", "4i", 0, 0, 0.1504], ["N", "2d", 0.5, 0, 0.5]], "relaxed_in": "r²SCAN", "starting_structure": "a calculated one, made by putting other elements into a structure from the Materials Project or the Crystallography Open Database and relaxing it with the learned potential PET-OMat"}, "ground_state": {"method": "r²SCAN", "program": "dft", "energy_above_hull_meV_per_atom": 42, "magnetic_order": "none"}, "notes_on_the_results": {"notes": ["Electrons, whose edge lies at Γ: 0.17 mₑ along b, 0.28 along a and 520 along c, with a harmonic mean of 0.31. Their density-of-states mass, with all bands and valleys, is 1.09 mₑ. At the edge's own wavevector, the next band lies 1.10 eV higher. Among the states within 0.1 eV of the edge, that vertical distance falls to about 0.98 eV.", "The remaining notes are on the crystal's structure and ground state.", "The crystal lies 42 meV per atom above another structure of this formula, one from OQMD in space group Cmcm."]}, "run_times": {"this_property": ["r²SCAN single point with band energies, 5 runs (7 atoms, 72 k-points): from 7 s (bands at 145 k-points) to 13 s (bands at 247 k-points) on 4 vCPUs (AMD EPYC), summing to 46 s.", "r²SCAN single point with band energies, 2 runs (7 atoms, 72 k-points, bands at 320 k-points): 6 to 7 s each on 16 vCPUs (AMD EPYC).", "BoltzTraP2, band interpolation and Boltzmann transport (7 atoms, 2 bands, 543 irreducible k-points): 31 s on 4 vCPUs (AMD EPYC).", "Together these used 8.6 vCPU-minutes."]}}